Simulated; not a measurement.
{"formula": "Ba2MgRh4Sb3", "space_group": "P-4m2", "property": "plasma frequency and Fermi velocity", "method": {"name": "r²SCAN", "program": "The DFT code and BoltzTraP2 26.3.1", "known_error": "In our tests on 28 metals, its plasma frequencies missed the measured ones by 13% in the median and were mostly too high, most of all in the magnets Fe and FeSn, at 1.7 and 2.6 times the measured."}, "notes": ["BoltzTraP2 interpolated the bands from 228 irreducible k-points. The sums over the Fermi surface are at 300 K, without spin–orbit coupling. The plasma frequency is Drude's, unscreened. All electrons are taken to have one mean free path λ, which isn't calculated. Correlations that make electrons heavier are left out.", "These are the figures of the magnetic order that is given, and can change much with that order.", "The remaining notes are on the crystal's structure and ground state.", "The magnetic orders were compared without spin–orbit coupling, which is strong on Rh, and can change which is lowest."], "caution": "The crystal's structure or ground state is in some doubt; see the notes after the results.", "structure": {"cell": {"a": 4.556, "c": 10.964}, "sites": [["Ba", "2g", 0, 0.5, 0.2497], ["Mg", "1a", 0, 0, 0], ["Rh", "1c", 0.5, 0.5, 0.5], ["Rh", "1d", 0, 0, 0.5], ["Rh", "2g", 0, 0.5, 0.8714], ["Sb", "1b", 0.5, 0.5, 0], ["Sb", "2g", 0, 0.5, 0.6252]], "relaxed_in": "r²SCAN", "starting_structure": "a calculated one from the Alexandria database"}, "values": {"plasma_frequency_eV": 3.36, "rms_fermi_velocity_1e5_m_per_s": 3.74, "resistivity_times_mean_free_path_1e-16_ohm_m2": 18.4, "lowest_plasma_frequency_eV": 2.68, "highest_plasma_frequency_eV": 3.65, "resistivity_times_mean_free_path_along_best_axis_1e-16_ohm_m2": 15.7, "resistivity_times_mean_free_path_along_worst_axis_1e-16_ohm_m2": 28.4, "spin_polarisation_of_current_percent": 12}, "ground_state": {"method": "r²SCAN", "program": "dft", "energy_above_hull_meV_per_atom": 79, "magnetic_order": "ferromagnetic", "kind_of_order_is_decided_in_this_method": false}, "notes_on_the_results": {"notes": ["The plasma frequency is 3.65 eV in the ab plane and 2.68 along c, with a root mean square of 3.36.", "The resistivity times λ is 15.7 × 10⁻¹⁶ Ω m² in the ab plane and 28.4 along c, with a harmonic mean of 18.4.", "The mean plasma frequency is 2.52 eV for the majority spin and 2.23 eV for the minority spin, which add in squares. In these sums the two spins have 0.33 and 0.37 states per eV and atom, with root-mean-square velocities of 4.06 and 3.42 × 10⁵ m/s. With one relaxation time, the current's spin polarisation is 12%, in favour of the majority spin.", "The remaining notes are on the crystal's structure and ground state.", "The magnetic order is undecided, since the lowest states are too close to rank with confidence. DFT often gives a metal weak moments that the real one lacks, so this one's may not be real."]}, "run_times": {"this_property": ["r²SCAN single point with band energies, 5 runs (10 atoms, 512 k-points, spin-polarised): from 28 s (bands at 40 k-points) to 92 s (bands at 320 k-points) on 16 vCPUs (AMD EPYC), summing to 5.0 min.", "BoltzTraP2, band interpolation and Boltzmann transport, 3 runs (10 atoms, 16 bands): from 5 s (228 irreducible k-points) to 6 s (105 irreducible k-points) on 4 vCPUs, summing to 17 s.", "Together these used 81 vCPU-minutes."]}}